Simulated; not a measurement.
{"formula": "Ca3Ge2P4", "space_group": "P2_1/c", "property": "point defect", "of": {"defect": "P vacancy", "site": ["P", "4e", 0.0049, 0.5592, 0.7502]}, "method": {"name": "r²SCAN supercell at one k-point, searched from several starting structures in PBEsol, corrected for its size, and set against HSE06's band edges", "program": "VASP 6.6.1, with our DFT code for the band edges and the permittivity, and pydefect 0.10.1 for the correction"}, "caution": "Some of these results are doubtful; see the notes after them.", "values": {"host_band_gap_eV": 1.38, "stable_charges": [1, 0], "further_charges_may_be_stable": true, "transition_levels": [{"charges": "+1/0", "above_valence_band_eV": 1.34, "below_conduction_band_eV": 0.04, "kind": "shallow donor"}], "formation_energy_with_fermi_level_at_valence_band_top_eV": {"+1": 0.28, "0": 1.62}, "formation_energy_with_fermi_level_in_mid_gap_eV": 0.97, "growth_for_these_energies": {"favours_the_defect": "most", "chemical_potentials_from_elements_at_0_K_eV": {"P": -0.76}, "in_equilibrium_with": ["elemental Ge", "solid Ca₄GeP₄ (structure by analogy)"]}, "opposite_growth": {"chemical_potentials_from_elements_at_0_K_eV": {"P": -0.11}, "in_equilibrium_with": ["elemental Ge", "solid CaP₃ from the Materials Project"], "adds_to_formation_energy_eV": 0.66}}, "structure": {"cell": {"a": 7.127, "b": 17.474, "c": 7.056, "beta": 111.73}, "sites": [["Ca", "4e", 0.2157, 0.1831, 0.0117], ["Ca", "4e", 0.2571, 0.0607, 0.5115], ["Ca", "4e", 0.2622, 0.5596, 0.5043], ["Ge", "4e", 0.2092, 0.6259, 0.0303], ["Ge", "4e", 0.3187, 0.742, 0.9158], ["P", "4e", 0.0049, 0.5592, 0.7502], ["P", "4e", 0.0367, 0.6852, 0.224], ["P", "4e", 0.4905, 0.1974, 0.7731], ["P", "4e", 0.4998, 0.5661, 0.2448]], "relaxed_in": "r²SCAN", "starting_structure": "a measured one from the Crystallography Open Database"}, "ground_state": {"method": "r²SCAN", "program": "our DFT code", "energy_above_hull_meV_per_atom": 0, "magnetic_order": "none"}, "notes_on_the_results": {"notes": ["Charges from +3 to −1 were calculated, in a supercell of 108 atoms whose images lie 11.7 Å apart. There, at one mean-value k-point, away from Γ, VASP relaxed nine defect structures with PBEsol, and then, with r²SCAN, the best at each charge that the defect held. A relaxation stops, often at its first step in the second functional, once it is predicted to gain under 4 meV more in the first or 8 meV in the second, and that gain is counted. One that runs out of steps may have up to 50 meV left. The size correction (after Kumagai and Oba) uses a static permittivity of 15.0 to 16.5 by axis. Of three sites it is on the one that is lowest at a charge of +1, by 0.42 and 0.54 eV in PBEsol. Its other charges were started only there, and on another site its levels may differ. Of the four sites that P has, only three were calculated.", "Aligned by the mean electrostatic potential, HSE06's valence-band top lies 0.22 eV below r²SCAN's, and its conduction-band bottom 0.15 eV above r²SCAN's, whose gap is 1.00 eV with the supercell's settings. Unless it is said below, a deep level stays put while those edges move, so its depth changes by that edge's shift.", "The level (+1/0) is shallow: no deeper state of its electron was found by a search that began in PBEsol, and a hydrogen-like model with a calculated band mass of 0.71 free-electron masses binds it by roughly 0.039 eV.", "At a charge of +1, its nearest Ge (at first 2.29 Å away) moves about 0.3 Å inwards.", "A separate search, for the crystal's doping limits, found this defect lower, with a formation energy at the valence-band top of 1.82 eV at a charge of −1, though perhaps on another site. So a stable charge or a level may be missing or wrong here.", "The remaining notes are on the crystal's structure and ground state.", "At its size, the gap in r²SCAN is typically 20 to 40% too narrow, by our tests, and can be under half the real one."], "on_the_method": {"known_error": "This sort of defect wasn't checked systematically, but donors' levels deeper than 0.1 eV were 0.4 eV from measured ones on average, and anion vacancies' 0.6 eV; formation energies were 0.5 eV off for Schottky and Frenkel pairs, nearly all in halides, and a like calculation of neutral oxygen vacancies was 0.8 eV off."}}, "run_times": {"this_property": ["Our DFT code, r²SCAN single point (36 atoms, 12 k-points): 24 s on 4 vCPUs (AMD EPYC).", "Our DFT code, HSE06 single point (36 atoms, 12 k-points): 3.9 min on 32 vCPUs (AMD EPYC).", "Our DFT code, r²SCAN single point with band energies (36 atoms, 24 k-points, bands at 4 k-points): 21 s on 16 vCPUs (AMD EPYC).", "Our DFT code, r²SCAN DFPT Γ-point phonons, permittivity and Born charges with their ground state (36 atoms, 30 k-points, further k-points of its own for the field's response): 10 min on 16 vCPUs (AMD EPYC).", "pydefect, finite-size charge corrections, 8 runs: 2 to 3 s each on 4 vCPUs, summing to 19 s.", "Its runs, timed or not, include those on the perfect crystal, and any on an element, but not those behind its hull of competing phases."]}}